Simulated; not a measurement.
{"material": "amorphous Zr₄₉Sc₃₂Hf₁₉ oxynitride with 9% N", "family": "amorphous high-κ oxides", "design": {"base": "Zr", "second": "Sc", "second_percent": 32, "third": "Hf", "third_percent": 19, "fourth": null, "fourth_percent": 0, "nitrogen": 9}, "nominal_atomic_percent": {"Hf": 6.88, "N": 5.74, "O": 58.04, "Sc": 11.59, "Zr": 17.75}, "method": "The learned potential PET-MAD-S 1.6 cooled 6 melts of about 102 atoms (starting temperature 3800 to 4400 K) at 96 to 280 K/ps, with its pressure corrected to DFT's, to 45% of their starting temperature, and then to 300 K in a few ps. r²SCAN+rVV10 then relaxed each glass's atoms and volume at 0 K. Springs kept the hot anions from pairing. So fast a quench leaves more disorder than a real glass has, and the composition may really crystallise or unmix. VASP then calculated the cells in r²SCAN+rVV10 at one k-point, without spin. A cell counts as relaxed if no force is over 0.15 eV/Å. A learned potential proposes how the ions follow a strain or a field, and directions in which it slides are pinned. That can leave one cell's modulus a fifth too high. The moduli are Voigt's averages, an upper bound. Neighbours are counted within 1.32 times the cation's usual distance to its three nearest anions, and their means are over the cations. The mean bond length averages each kind of bond's median. The formation energy is from the elements' crystals and molecules, whose runs had their own cutoff and k-meshes, with no correction. The electrons' responses are plain r²SCAN's. The spectrum is of independent electrons on a finer mesh, with the empty bands raised by HSE06's shift. Tauc's line is fitted where α is 30,000 to 200,000 per cm, and no gap is given where it ends well below the cells' lowest transitions. The index is at 633 nm, from ε∞ in a finite field, with that spectrum's dispersion.", "check_against_measurements": {"summary": "Against measurements on dense films and bulk glasses of oxides and oxynitrides, this method's mean error, and its root-mean-square error in a change, were: density 1% low and 5% (45 cases); Young's modulus 18% low and 21% (29 cases); index 1% high and 3% (34 cases); dielectric constant κ 3% low and 37% (76 cases); Tauc gap 13% low and 23% (31 cases, and 1 with no value). Over amorphous materials of all sorts, they were 1% high and 2% for 50 bond lengths, and 1% high and 13% for 53 coordination numbers. No formation energy or thermal conductivity was compared.", "properties": {"density": {"bar": "met", "least_change_taken_as_resolved": "12%"}, "Young's modulus": {"bar": "missed, with an error in a change of 21% (23% among films), against a bar of 11% and 64% for predicting no change", "least_change_taken_as_resolved": "26%"}, "refractive index": {"bar": "missed, with an error in a change of 4.1% among films, against a bar of 3.5% and 19% for predicting no change", "least_change_taken_as_resolved": "7%"}, "dielectric constant κ": {"bar": "missed, with an error in a change of 37% (45% among films), against a bar of 15% and 90% for predicting no change", "least_change_taken_as_resolved": "57%"}, "Tauc gap": {"bar": "missed, with an error in a change of 23%, against a bar of 9% and 39% for predicting no change", "least_change_taken_as_resolved": "26%"}, "mean bond length": {"bar": "missed, with an error in a change of 2.7% among films, against a bar of 2% and 22% for predicting no change", "least_change_taken_as_resolved": "4%"}, "mean coordination number": {"bar": "missed, with an error in a change of 13% (15% among films), against a bar of 10% and 69% for predicting no change", "least_change_taken_as_resolved": "17%"}}}, "known_limit": "In the comparison with measurements, five of nine films with much La or Zr had a calculated κ of 1.6 to 1.8 times the measured one, though two of LaLuO₃ had a third too little. So a rise in κ that comes from adding either may not be real.", "density_g_per_cm3": {"mean": 5.806, "standard_error": 0.062, "cells": 6}, "youngs_modulus_gpa": {"mean": 149.543, "standard_error": 8.908, "cells": 6}, "refractive_index": {"mean": 2.221, "standard_error": 0.014, "cells": 4}, "static_dielectric_constant": {"mean": 23.92, "standard_error": 1.727, "cells": 4}, "tauc_gap_ev": {"mean": 4.126, "standard_error": 0.057, "cells": 4}, "mean_coordination": {"mean": 6.181, "standard_error": 0.08, "cells": 6}, "mean_bond_length_angstrom": {"mean": 2.125, "standard_error": 0.006, "cells": 6}, "formation_energy_ev_per_atom": {"mean": -3.521, "standard_error": 0.008, "cells": 6}, "reuss_lower_bound_on_youngs_modulus_gpa": 136.957, "neighbours": {"Hf": {"N": {"number": 0.714, "median_distance_angstrom": 2.116}, "O": {"number": 5.452, "median_distance_angstrom": 2.113}}, "N": {"Hf": {"number": 0.857, "median_distance_angstrom": 2.116}, "Sc": {"number": 0.971, "median_distance_angstrom": 2.155}, "Zr": {"number": 2.057, "median_distance_angstrom": 2.103}}, "O": {"Hf": {"number": 0.647, "median_distance_angstrom": 2.113}, "Sc": {"number": 1.102, "median_distance_angstrom": 2.107}, "Zr": {"number": 1.726, "median_distance_angstrom": 2.143}}, "Sc": {"N": {"number": 0.479, "median_distance_angstrom": 2.155}, "O": {"number": 5.493, "median_distance_angstrom": 2.107}}, "Zr": {"N": {"number": 0.667, "median_distance_angstrom": 2.103}, "O": {"number": 5.657, "median_distance_angstrom": 2.143}}}, "spectrum": {"note": "Near and below the gap it includes the defect states that so fast a quench leaves.", "photon_energy_ev": [3.1, 3.6, 4.1, 4.6, 5.1, 5.6, 6.1, 6.6, 7.1], "epsilon_2": [0.0, 0.0, 0.006, 0.286, 0.972, 1.899, 3.089, 4.308, 5.416]}, "notes_on_the_results": {"remarks": ["5 of the 6 melts showed Bragg peaks at first, and ended amorphous only when cooled again, faster.", "HSE06's highest filled and lowest empty levels at Γ, which may be a defect's, lie 4.38, 4.25, 4.23, 4.06 eV apart in the cells. It puts the six levels on each side of the gap 1.00 eV further apart, on average, than r²SCAN does.", "Tauc's line is fitted to the cells' mean r²SCAN spectrum of independent electrons, raised by that much, where α is 30,000 to 200,000 cm⁻¹. α first reaches 10,000 cm⁻¹ at 4.45 eV and 100,000 cm⁻¹ at 5.15 eV.", "The cells' own indices are 2.217, 2.241, 2.243, 2.184, and those cells' mean density is 5.870 g/cm³."]}, "run_times": ["melt and quench on the learned potential PET-MAD-S 1.6 (with VASP's single points, to correct its pressure), 6 runs (100 to 102 atoms): 6,323 to 13,304 s each on 4 vCPUs (AMD EPYC).", "r²SCAN+rVV10 relaxation in VASP, 6 runs (100 to 102 atoms): 219 to 1,460 s each on 16 vCPUs (AMD EPYC).", "r²SCAN response to a field in VASP, 4 runs (100 to 102 atoms): 2,042 to 2,421 s each on 16 vCPUs (AMD EPYC).", "r²SCAN+rVV10 force constants in VASP, 4 runs (100 to 102 atoms): 340 to 833 s each on 16 vCPUs (AMD EPYC, Intel Xeon).", "r²SCAN+rVV10 elastic constants in VASP, 6 runs (100 to 102 atoms): 847 to 1,505 s each on 16 vCPUs (AMD EPYC, Intel Xeon).", "HSE06 levels in VASP, 4 runs (100 to 102 atoms): 127 to 311 s each on 16 vCPUs (AMD EPYC, Intel Xeon).", "r²SCAN optical spectrum in VASP, 4 runs (100 to 102 atoms): 420 to 860 s each on 16 vCPUs (AMD EPYC, Intel Xeon)."]}